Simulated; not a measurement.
{"material": "amorphous SiO₂/largely crystalline HfO₂ with an oxide layer of 75% Ti and 25% Sr", "family": "dipole layers between amorphous silica and largely crystalline hafnia", "design": {"dopant": "Ti", "codopant": "Sr", "share": 25}, "added_cations_1e14_per_cm2": {"Sr": 1.81, "Ti": 5.44}, "method": "Learned potentials made this structure. NEP89 quenched the two films, and PET-MAD relaxed them, and then, with every mass set to 25 u, melted the middle of the stack at 5000 K, held it at 3200 K for 4.5 ps, cooled it to 1400 K in 9 ps and then to 100 K, and relaxed it. r²SCAN at 500 eV (PAW, Γ point, dipole correction) then relaxed it for up to 12 steps, towards 0.12 eV/Å. Atoms tagged 0 stayed where the potentials put them, and those tagged 2 moved as one body. The undoped stacks' and crystalline oxides' values were calculated beforehand in the DFT code, with the same PAW files. A threshold shift is the vacuum step of a blank, which is the same stack with a layer of HfO₂, less this stack's.", "check_against_measurements": "This method missed its check: for six elements, differences between mean shifts were 0.32 V off, where 0.25 was allowed and predicting no change gives 0.44. That supports a large change's direction, and not its size. The other quantities are unchecked. Measured with Sr alone, in other stacks: the most negative of five caps of unknown dose (Kirsch et al., Applied Physics Letters, 2008), whose shifts were 0.25 to 0.6 V in size (Sivasubramani et al., VLSI Symposium 2007). Measured with Ti alone, in other stacks: about +0.25 V for 1 nm of its oxide (Maeng et al., Applied Physics Letters 96, 082905, 2010).", "limits": "There is no silicon channel, gate metal or fixed charge, and the layer was put at the interface by hand. The potentials have no explicit long-range electrostatics. PET-MAD's energies favour large dipoles more than r²SCAN's do, so it probably exaggerates differences between layers. The slab's free faces can set its gap. The melt's height is fixed by an assumed volume for each oxide, which the added thickness mostly repeats.", "note": "This is one small glass. Its step scatters from glass to glass by 0.6 to 1.2 V, depending on the layer, so only the mean of many is a prediction. A state's shares are as the DFT code divides it among the atoms, and another division would give other shares.", "zero_of_the_shifts": "The blank only adds HfO₂ to HfO₂, which should shift nothing, yet its vacuum step lies 0.26 ± 0.05 V from that of the stack with no layer, for an unknown cause. So the zero of these shifts is unsure by about that much, and those from the blank were mostly more negative than the measured ones.", "threshold_shift_of_all_cells_V": {"mean": -0.443, "standard_error": 0.079, "cells": 128, "mean_from_the_stack_with_no_layer": -0.178}, "r2SCAN": {"vacuum_step_hafnia_less_silica_eV": -1.068, "slab_gap_eV": 3.035, "highest_filled_state_shares": {"Si": 0.0, "O": 0.95, "Hf": 0.05, "Sr": 0.0, "Ti": 0.0}, "lowest_empty_state_shares": {"Si": 0.01, "O": 0.21, "Hf": 0.0, "Sr": 0.0, "Ti": 0.78}, "threshold_shift_V": -0.173, "largest_force_left_eV_per_angstrom": 0.036, "dopants": {"Sr": {"effective_coordination_number": 6.03, "oxygen_bond_angstrom": 2.543, "share_of_its_oxygens_on_Si": 0.25, "share_of_its_oxygens_on_Hf": 0.58}, "Ti": {"effective_coordination_number": 4.17, "oxygen_bond_angstrom": 1.851, "share_of_its_oxygens_on_Si": 0.59, "share_of_its_oxygens_on_Hf": 0.18}}, "Si_O_Si_bridges": 40, "oxygens_on_one_Si": 16, "O_O_bonds": 0}, "structure_from_the_learned_potentials": {"cell_angstrom": [10.5, 10.5, 29.0], "elements": "Si Si O O O O Si Si O Si Si Si O O Si O O O O O Si Si Si O Si Si O O Si Si O Si O O O O O Si Si O O O O O O O O O O O Si O Si O O O Si O O O Si O O O O O O O O Si Si O O O O O Hf Hf Hf O O O Hf O O O O O Hf O Hf O Hf O O O O Hf O O Hf O Hf Hf Hf O O Hf Hf O Hf O O O O O Hf O O O O O Hf Hf Hf O Hf O Hf O O O O O O Hf O O O O O Hf O Hf O O O Sr O O O Sr O O Ti Ti O Ti Ti O O O O O Ti Ti", "tags": "1110111010001000001010101001111100010000111001100100101001011110011001011121111112121222212121211222122211121122221211122121211222111122222211211111111111111111111111", "positions_angstrom": [[3.246, 2.357, 14.585], [8.279, 0.885, 9.221], [1.804, 5.724, 9.55], [2.651, 1.291, 7.217], [8.978, 8.859, 12.504], [10.149, 7.713, 10.763], [2.569, 0.132, 12.739], [8.625, 1.405, 6.108], [8.297, 6.2, 12.748], [2.862, 2.906, 7.148], [1.826, 6.92, 8.5], [10.411, 3.842, 6.058], [3.374, 6.285, 12.671], [6.499, 3.457, 7.381], [7.624, 4.631, 7.425], [4.256, 3.054, 6.226], [7.015, 5.874, 6.601], [8.949, 10.359, 5.685], [6.494, 0.656, 15.084], [7.37, 8.236, 5.559], [8.016, 0.686, 15.693], [3.783, 0.12, 7.254], [2.773, 4.478, 9.895], [3.461, 9.398, 6.223], [9.049, 8.963, 10.876], [7.291, 8.768, 8.766], [8.755, 1.414, 7.751], [0.614, 5.416, 12.523], [0.455, 4.0, 11.675], [8.214, 3.896, 10.198], [7.93, 2.099, 16.504], [4.257, 6.556, 11.329], [2.096, 7.242, 5.354], [6.136, 8.044, 7.875], [7.091, 1.838, 5.621], [4.668, 9.632, 16.15], [9.135, 4.276, 6.97], [0.604, 6.722, 5.842], [6.324, 7.329, 6.412], [3.176, 3.6, 8.606], [3.393, 6.932, 15.064], [0.034, 2.831, 12.68], [7.987, 2.291, 9.976], [7.843, 4.937, 8.989], [9.776, 2.42, 5.476], [7.714, 8.248, 10.219], [1.718, 8.391, 9.241], [1.421, 3.504, 6.641], [3.222, 7.095, 7.677], [9.766, 4.177, 10.589], [3.409, 7.758, 6.199], [8.639, 8.682, 7.806], [6.862, 5.624, 12.24], [4.869, 7.239, 5.69], [3.881, 7.926, 10.547], [10.0, 7.893, 5.576], [8.78, 8.806, 6.158], [2.675, 10.188, 11.156], [7.026, 10.352, 9.013], [7.205, 4.293, 11.39], [5.284, 0.628, 16.187], [5.859, 6.697, 11.578], [1.886, 3.646, 10.971], [5.224, 0.85, 7.03], [3.758, 9.966, 8.716], [3.515, 3.953, 14.41], [4.118, 5.174, 10.455], [0.204, 5.249, 5.221], [0.657, 6.54, 7.459], [3.004, 9.154, 9.925], [5.748, 2.313, 6.509], [9.273, 10.432, 10.172], [8.744, 4.253, 17.977], [3.656, 2.433, 19.885], [7.936, 2.454, 23.774], [5.842, 0.838, 17.748], [7.438, 5.946, 18.446], [4.789, 4.174, 19.637], [4.802, 7.73, 19.606], [1.254, 5.56, 15.492], [0.746, 0.747, 18.179], [2.686, 5.959, 23.767], [10.087, 7.639, 19.657], [10.378, 2.457, 23.716], [3.252, 0.723, 18.12], [7.938, 5.953, 23.769], [2.68, 9.458, 23.771], [10.332, 7.71, 21.76], [9.083, 7.706, 23.346], [9.926, 3.357, 15.219], [6.496, 9.454, 22.246], [3.708, 5.956, 19.876], [9.084, 0.703, 23.348], [1.018, 5.908, 20.069], [7.609, 4.201, 21.957], [8.184, 9.776, 16.491], [8.912, 5.919, 19.905], [3.83, 0.705, 23.347], [5.082, 0.704, 21.762], [7.611, 0.702, 21.96], [2.179, 2.416, 18.45], [5.082, 7.703, 21.76], [3.83, 7.707, 23.344], [3.832, 4.206, 23.348], [9.962, 0.671, 19.704], [3.355, 7.685, 18.067], [1.004, 2.551, 20.079], [1.246, 5.959, 22.24], [7.542, 9.29, 18.411], [6.236, 4.193, 18.243], [6.496, 5.953, 22.245], [7.61, 7.705, 21.958], [5.082, 4.204, 21.763], [10.333, 0.705, 21.761], [0.965, 9.406, 20.059], [10.379, 5.958, 23.714], [2.284, 5.973, 18.435], [8.258, 0.675, 18.649], [4.292, 1.818, 15.724], [2.36, 7.709, 21.952], [2.361, 0.708, 21.955], [6.184, 9.526, 20.009], [6.495, 2.451, 22.247], [7.529, 2.543, 18.445], [1.244, 9.459, 22.241], [6.178, 2.355, 20.063], [4.769, 0.697, 19.605], [10.374, 9.459, 23.716], [1.247, 2.457, 22.243], [2.685, 2.458, 23.772], [0.707, 7.597, 13.764], [0.846, 7.582, 18.082], [8.985, 2.572, 19.914], [6.197, 7.648, 18.148], [5.121, 9.454, 23.714], [9.083, 4.202, 23.344], [5.127, 2.454, 23.72], [5.129, 5.958, 23.72], [7.931, 9.454, 23.779], [2.361, 4.207, 21.957], [6.23, 5.961, 20.1], [10.077, 4.232, 19.649], [10.333, 4.203, 21.758], [2.15, 9.469, 18.359], [8.968, 9.307, 19.914], [3.673, 9.455, 19.821], [1.043, 0.397, 13.193], [10.039, 8.196, 15.951], [0.826, 4.252, 17.97], [3.311, 4.177, 18.111], [6.027, 5.062, 13.504], [7.542, 4.088, 15.094], [5.595, 5.369, 16.02], [9.222, 0.786, 14.628], [4.598, 5.452, 14.669], [9.847, 7.174, 12.465], [8.695, 7.625, 18.081], [3.294, 8.774, 15.33], [1.818, 6.188, 13.87], [9.03, 5.882, 15.954], [1.866, 9.27, 16.263], [3.39, 1.509, 13.178], [1.755, 2.121, 15.19], [3.215, 9.441, 13.651], [0.211, 1.771, 14.148], [10.296, 4.682, 16.293]]}, "structure_after_r2SCAN": {"cell_angstrom": [10.5, 10.5, 29.0], "elements": "Si Si O O O O Si Si O Si Si Si O O Si O O O O O Si Si Si O Si Si O O Si Si O Si O O O O O Si Si O O O O O O O O O O O Si O Si O O O Si O O O Si O O O O O O O O Si Si O O O O O Hf Hf Hf O O O Hf O O O O O Hf O Hf O Hf O O O O Hf O O Hf O Hf Hf Hf O O Hf Hf O Hf O O O O O Hf O O O O O Hf Hf Hf O Hf O Hf O O O O O O Hf O O O O O Hf O Hf O O O Sr O O O Sr O O Ti Ti O Ti Ti O O O O O Ti Ti", "tags": "1110111010001000001010101001111100010000111001100100101001011110011001011121111112121222212121211222122211121122221211122121211222111122222211211111111111111111111111", "positions_angstrom": [[3.426, 2.134, 14.618], [8.268, 0.895, 9.216], [1.834, 5.723, 9.549], [2.651, 1.291, 7.217], [9.029, 8.886, 12.452], [10.17, 7.745, 10.687], [2.7, 0.0, 12.73], [8.625, 1.405, 6.108], [8.377, 6.248, 12.752], [2.862, 2.906, 7.148], [1.826, 6.92, 8.5], [10.411, 3.842, 6.058], [3.388, 6.223, 12.64], [6.499, 3.457, 7.381], [7.624, 4.631, 7.425], [4.256, 3.054, 6.226], [7.015, 5.874, 6.601], [8.949, 10.359, 5.685], [6.716, 0.441, 15.083], [7.37, 8.236, 5.559], [8.248, 0.426, 15.68], [3.783, 0.12, 7.254], [2.799, 4.475, 9.897], [3.461, 9.398, 6.223], [9.068, 8.981, 10.828], [7.291, 8.768, 8.766], [8.755, 1.414, 7.751], [0.632, 5.403, 12.444], [0.485, 3.955, 11.656], [8.229, 3.892, 10.197], [8.189, 1.8, 16.545], [4.311, 6.507, 11.327], [2.096, 7.242, 5.354], [6.136, 8.044, 7.875], [7.091, 1.838, 5.621], [4.867, 9.389, 16.057], [9.135, 4.276, 6.97], [0.604, 6.722, 5.842], [6.324, 7.329, 6.412], [3.176, 3.6, 8.606], [3.359, 6.716, 15.069], [0.131, 2.805, 12.711], [7.949, 2.298, 9.963], [7.843, 4.937, 8.989], [9.776, 2.42, 5.476], [7.716, 8.256, 10.218], [1.748, 8.377, 9.258], [1.421, 3.504, 6.641], [3.222, 7.095, 7.677], [9.8, 4.096, 10.558], [3.409, 7.758, 6.199], [8.639, 8.682, 7.806], [6.947, 5.604, 12.328], [4.869, 7.239, 5.69], [3.956, 7.87, 10.518], [10.0, 7.893, 5.576], [8.78, 8.806, 6.158], [2.786, 10.128, 11.146], [7.026, 10.352, 9.013], [7.282, 4.304, 11.43], [5.508, 0.369, 16.189], [5.894, 6.637, 11.67], [1.922, 3.62, 10.96], [5.224, 0.85, 7.03], [3.758, 9.966, 8.716], [3.672, 3.72, 14.383], [4.167, 5.139, 10.437], [0.204, 5.249, 5.221], [0.657, 6.54, 7.459], [3.067, 9.102, 9.914], [5.748, 2.313, 6.509], [9.29, 10.451, 10.134], [9.208, 3.838, 18.05], [4.076, 2.143, 19.858], [8.352, 2.147, 23.767], [6.15, 0.488, 17.729], [7.923, 5.676, 18.344], [5.239, 3.899, 19.59], [5.222, 7.408, 19.591], [1.055, 5.53, 15.366], [1.141, 0.46, 18.202], [3.102, 5.652, 23.76], [10.492, 7.361, 19.67], [10.794, 2.15, 23.71], [3.63, 0.412, 18.123], [8.354, 5.646, 23.762], [3.096, 9.151, 23.764], [10.748, 7.402, 21.753], [9.499, 7.399, 23.339], [10.0, 3.194, 15.258], [6.912, 9.147, 22.239], [4.121, 5.651, 19.869], [9.5, 0.396, 23.342], [1.437, 5.598, 20.076], [8.025, 3.893, 21.95], [8.45, 9.5, 16.441], [9.348, 5.619, 19.834], [4.246, 0.398, 23.34], [5.498, 0.397, 21.755], [8.027, 0.394, 21.954], [2.6, 2.126, 18.433], [5.498, 7.396, 21.753], [4.246, 7.4, 23.337], [4.248, 3.899, 23.341], [10.362, 0.367, 19.714], [3.756, 7.395, 18.075], [1.44, 2.29, 20.058], [1.662, 5.652, 22.234], [7.924, 9.023, 18.424], [6.674, 3.906, 18.124], [6.912, 5.646, 22.238], [8.026, 7.398, 21.952], [5.498, 3.897, 21.756], [10.749, 0.398, 21.754], [1.37, 9.099, 20.062], [10.795, 5.651, 23.707], [2.689, 5.678, 18.443], [8.69, 0.38, 18.611], [4.503, 1.595, 15.753], [2.776, 7.402, 21.945], [2.777, 0.401, 21.948], [6.583, 9.233, 20.005], [6.911, 2.144, 22.24], [7.956, 2.234, 18.508], [1.66, 9.151, 22.234], [6.579, 2.078, 20.047], [5.14, 0.387, 19.61], [10.79, 9.151, 23.709], [1.663, 2.15, 22.236], [3.101, 2.151, 23.765], [0.769, 7.601, 13.682], [1.246, 7.278, 18.089], [9.407, 2.246, 19.985], [6.62, 7.347, 18.139], [5.537, 9.147, 23.707], [9.499, 3.895, 23.337], [5.543, 2.147, 23.713], [5.545, 5.651, 23.713], [8.347, 9.147, 23.772], [2.777, 3.9, 21.95], [6.638, 5.626, 20.062], [10.527, 3.913, 19.658], [10.749, 3.896, 21.751], [2.543, 9.16, 18.376], [9.356, 9.03, 19.949], [4.072, 9.146, 19.828], [1.179, 0.335, 13.136], [10.326, 7.889, 16.009], [1.207, 4.038, 17.887], [3.712, 3.882, 18.116], [6.2, 5.032, 13.637], [7.408, 3.772, 15.343], [5.445, 5.139, 16.101], [9.417, 0.609, 14.583], [4.622, 5.291, 14.665], [9.895, 7.225, 12.403], [9.12, 7.417, 18.103], [3.451, 8.574, 15.268], [1.806, 6.146, 13.801], [8.864, 5.534, 16.322], [2.099, 9.052, 16.283], [3.595, 1.299, 13.217], [1.918, 1.933, 15.198], [3.272, 9.242, 13.599], [0.355, 1.662, 14.128], [10.371, 4.434, 16.389]]}, "run_times": ["melt and quench of 2 cells with the learned potential PET-MAD, 64 runs (166 atoms): 2,059 to 6,243 s each on 4 vCPUs (AMD EPYC, Intel Xeon).", "r²SCAN relaxation, 128 runs (166 atoms): 95 to 902 s each on 16 vCPUs (AMD EPYC, Intel Xeon).", "HSE06 single point, 4 runs (166 atoms): 474 to 616 s each on 16 vCPUs (AMD EPYC)."]}